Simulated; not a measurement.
{"formula": "Cs4AuHCl2", "space_group": "P2/m", "property": "Bader charges", "method": {"name": "r²SCAN+rVV10, with Bader's analysis of the density", "program": "our DFT code", "known_error": "In our tests on over 100 crystals, our DFT code's and VASP's mean charges of an element differed by 0.01 e in the median, and by about 0.3 e at most, in perchlorates, where our DFT code's match a calculation with all the electrons."}, "notes": ["A Bader charge is not an oxidation state: in a salt it's usually smaller, and in an alloy it also counts how the atoms share the space.", "Our own script averages the atoms' charges, and gives any maximum of the density on a bond between two like atoms of a non-metal or metalloid to those atoms.", "The values leave out spin–orbit coupling.", "The remaining notes are on the crystal's structure and ground state.", "In our tests on compounds of Rh, Ir, Pd, Pt or Au with oxygen or a halogen, the gap in r²SCAN+rVV10 was typically 30 to 50% narrower than HSE06's, which may itself be too wide."], "structure": {"cell": {"a": 8.451, "b": 4.844, "c": 8.431, "beta": 109.24}, "sites": [["Cs", "2m", 0.2417, 0, 0.7354], ["Cs", "2n", 0.2504, 0.5, 0.2636], ["Au", "1a", 0, 0, 0], ["H", "1f", 0, 0.5, 0.5], ["Cl", "1e", 0.5, 0.5, 0], ["Cl", "1g", 0.5, 0, 0.5]], "relaxed_in": "r²SCAN+rVV10", "starting_structure": "a calculated one from the Alexandria database"}, "values": {"mean_charges_e": {"Cs": 0.81, "Au": -0.78, "H": -0.78, "Cl": -0.85}, "mean_basin_volumes_Å3": {"Cs": 41.2, "Au": 47.6, "H": 25.9, "Cl": 39.6}}, "ground_state": {"method": "r²SCAN+rVV10", "program": "our DFT code", "energy_above_hull_meV_per_atom": 68, "magnetic_order": "none"}, "notes_on_the_results": {"notes": ["The basins leave out 3% of the cell, where the density is under 0.001 electrons per bohr³."]}, "run_times": {"this_property": ["Our DFT code, r²SCAN+rVV10 single point with Bader charges (8 atoms, 120 k-points): 39 s on 4 vCPUs (Intel Xeon)."]}}